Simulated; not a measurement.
{"formula": "La6ScMg5", "space_group": "Cmmm", "property": "electric field gradients and quadrupole couplings", "method": {"name": "r²SCAN", "program": "dft", "known_error": "In our tests on 74 crystals, 83 quadrupole couplings of various elements lay typically 10% from the measured ones, and within 25% four times in five, though small ones can be far off."}, "notes": ["The gradients are for atoms at rest. Vzz is the tensor's principal value of largest size. A coupling is the size of eQVzz/h, for the isotope's tabulated quadrupole moment Q (Stone, IAEA, INDC(NDS)-0833, 2021). A site's number counts its element's sites in the structure's order."], "caution": "Some of these results are doubtful; see the notes after them.", "values": {"sites": {"La1": {"Vzz_1e21_V_per_m2": 2.67, "asymmetry": 0.91, "isotope": "139La", "quadrupole_coupling_size_MHz": 13.3, "highest_NQR_line_MHz": 2.59}, "La2": {"Vzz_1e21_V_per_m2": 3.59, "asymmetry": 0.44, "isotope": "139La", "quadrupole_coupling_size_MHz": 17.9, "highest_NQR_line_MHz": 3.75}, "Sc": {"Vzz_1e21_V_per_m2": 0.37, "asymmetry": 0.24, "Vzz_axis": "along c", "isotope": "45Sc", "quadrupole_coupling_size_MHz": 1.96, "highest_NQR_line_MHz": 0.417}, "Mg1": {"Vzz_1e21_V_per_m2": -0.26, "asymmetry": 0.98, "isotope": "25Mg", "quadrupole_coupling_size_MHz": 1.24, "highest_NQR_line_MHz": 0.329}, "Mg2": {"Vzz_1e21_V_per_m2": 0.27, "asymmetry": 0.41, "isotope": "25Mg", "quadrupole_coupling_size_MHz": 1.29, "highest_NQR_line_MHz": 0.376}, "Mg3": {"Vzz_1e21_V_per_m2": -0.09, "asymmetry": 0.22, "isotope": "25Mg", "quadrupole_coupling_size_MHz": 0.445, "highest_NQR_line_MHz": 0.132}}}, "structure": {"cell": {"a": 5.631, "b": 16.918, "c": 7.933}, "sites": [["La", "4k", 0, 0, 0.2558], ["La", "8n", 0, 0.3332, 0.249], ["Sc", "2b", 0.5, 0, 0], ["Mg", "2c", 0.5, 0, 0.5], ["Mg", "4i", 0, 0.1619, 0], ["Mg", "4j", 0, 0.1678, 0.5]], "relaxed_in": "r²SCAN", "starting_structure": "a calculated one from the Alexandria database"}, "ground_state": {"method": "r²SCAN", "program": "dft", "energy_above_hull_meV_per_atom": 28, "magnetic_order": "none"}, "notes_on_the_results": {"notes": ["At La1, La2, Mg1, Mg2 and Mg3, a coarser mesh of k-points may change the gradient by up to a quarter, or by 0.04 × 10²¹ V/m² where it is small.", "Where the asymmetry is near 1, Vzz's sign and axis say little."]}, "run_times": {"this_property": ["r²SCAN single point with electric field gradients, 2 runs (12 atoms): 11 s (300 k-points) and 14 s (480 k-points) on 16 vCPUs (AMD EPYC)."]}}